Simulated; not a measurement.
{"formula": "Mg2In2SeS4", "space_group": "P-3m1", "property": "relaxed structure and formation energy", "method": {"name": "r²SCAN+rVV10", "program": "dft", "known_error": "On layered crystals in our tests, it missed measured formation enthalpies by 0.08 eV per atom and volumes by 1.9% on average. Its competing phases and elements may have used any of our builds. Put on one zero, their energies agreed within 0.13 meV per atom in nine of ten, but about one magnetic run in fifty ended in another state."}, "notes": ["The hull is built from a list of measured and predicted phases of these elements, in the same method. Most of those were relaxed by a learned potential and then loosely by DFT, which in a few left the potential's cell as it was.", "A label such as S1 counts that element's sites, in the structure's order.", "The formation energy is relative to hcp Mg, fcc In, trigonal Se and orthorhombic S₈.", "Our list of phases has no other structure of this formula, so none was compared."], "caution": "Some of these results are doubtful; see the notes after them.", "values": {"formation_energy_eV_per_atom": -1.121, "energy_above_hull_meV_per_atom": 55, "cohesive_energy_eV_per_atom": 3.78, "band_gap_eV": 0.93, "gap_is_direct": true, "least_direct_gap_eV": 0.93, "density_g_per_cm3": 3.91, "volume_Å3_per_atom": 22.92, "magnetic_order": "none", "dimensions_of_bonding": 2, "is_polar": false, "nearest_neighbours_Å": {"In–S": 2.38, "Mg–S": 2.57, "Mg–Se": 2.75}, "neighbours": {"Mg": "3 S at 2.57 Å and 3 Se at 2.75 Å [MgS₃Se₃ octahedron, angles 86 to 98°]", "In": "4 S (1 at 2.38 and 3 at 2.51 Å) [InS₄ tetrahedron, angles 101 to 117°]", "Se": "6 Mg at 2.75 Å", "S1": "3 In at 2.51 Å", "S2": "1 In at 2.38 Å and 3 Mg at 2.57 Å"}, "shortest_distances_of_other_pairs_Å": {"Mg–Mg": 3.89, "In–In": 3.89}, "lowest_mixture_of_other_formulas": [{"formula": "MgIn2S4", "space_group": "Fd-3m", "share_of_atoms": 0.518, "formation_energy_eV_per_atom": -1.055, "structure_is_from": "the Materials Project"}, {"formula": "MgS", "space_group": "Fm-3m", "share_of_atoms": 0.296, "formation_energy_eV_per_atom": -1.699, "structure_is_from": "the Materials Project"}, {"formula": "In2Se3", "space_group": "I4_1/amd", "share_of_atoms": 0.185, "formation_energy_eV_per_atom": -0.674, "structure_is_by_analogy": true}], "energy_above_that_mixture_meV_per_atom": 55}, "structure": {"cell": {"a": 3.889, "c": 15.75}, "sites": [["Mg", "2d", "1/3", "2/3", 0.1013], ["In", "2d", "1/3", "2/3", 0.6676], ["Se", "1a", 0, 0, 0], ["S", "2d", "1/3", "2/3", 0.4038], ["S", "2d", "1/3", "2/3", 0.8187]], "relaxed_in": "r²SCAN+rVV10", "before_relaxation": {"source": "a calculated one, made by putting other elements into a structure from the Materials Project or the Crystallography Open Database and relaxing it with the learned potential PET-OMat", "space_group": "P-3m1", "cell": {"a": 3.938, "c": 16.74}, "sites": [["Mg", "2d", "1/3", "2/3", 0.0957], ["In", "2d", "1/3", "2/3", 0.6862], ["Se", "1a", 0, 0, 0], ["S", "2d", "1/3", "2/3", 0.3817], ["S", "2d", "1/3", "2/3", 0.8296]]}}, "notes_on_the_results": {"notes": ["DFT reaches this structure both by itself and after a learned potential has taken the relaxation's first steps. No distortion of lower symmetry was looked for, except any that an order of spins or orbitals brings, so the crystal may be unstable against one.", "Through its 3 Se and 3 S, Mg shares edges with 9 Mg, and corners with 3 Mg (Mg–Se–Mg 180°) and 3 In. Through its 4 S, In shares corners with 3 Mg and 6 In (In–S–In 101°).", "The strongest bonds, judged by their lengths, form layers, and the shortest contact between those is S–S at 3.77 Å.", "No moments survive from a start with parallel spins.", "The band gap is direct, at Γ.", "At its size, the gap in r²SCAN+rVV10 is typically 20 to 40% too narrow, by our tests, and can be under half the real one."]}, "run_times": {"relaxation_and_ground_state": ["The learned potential PET-MAD, first guess at the structure, which DFT may not use (9 atoms): 11 s on 4 vCPUs (AMD EPYC).", "r²SCAN+rVV10 single point, 2 runs (9 atoms, 72 k-points, spin-polarised): 10 to 15 s each on 4 vCPUs (Intel Xeon).", "r²SCAN+rVV10 relaxation, 4 runs (9 atoms): from 8 s (72 k-points, 3 steps) to 21 s (225 k-points, 2 steps) on 4 vCPUs (Intel Xeon), summing to 62 s.", "r²SCAN+rVV10 single point with band energies, 2 runs (9 atoms, 144 k-points): 9 s (bands at 95 k-points) and 10 s (bands at 4 k-points) on 4 vCPUs.", "Together these used 7.8 vCPU-minutes."]}}